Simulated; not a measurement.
{"formula": "CuCd2(PO4)2", "space_group": "P-1", "property": "magnetic ordering temperature, exchange couplings and magnons", "method": {"name": "r²SCAN+U (U = 3 eV on Cu) fit to collinear orders' energies, with a classical Monte Carlo", "program": "The DFT code and UppASD 6.0.2", "known_error": "Our tests had too few crystals with such spins to give its error."}, "notes": ["These values belong to the calculated collinear order, which may well not be the real one, and another order would have others.", "The couplings are from the energies of collinear orders, with the relaxed crystal held. 14 runs were made, in cells of up to 26 atoms. The k-meshes have 30 to 36 points.", "They are fitted to E = −Σ J e·e over pairs of unit vectors, so a positive J favours parallel spins. There are 7 couplings, out to 8.1 Å, which take in those of longer bonds. They have as many terms as there are energies, so nothing tests the fit.", "The magnons are from linear spin-wave theory without anisotropy.", "Without a U, this fit gave KCuF₃ five times its measured temperature, so with spins on Cu its temperatures may be far too high.", "The Curie–Weiss temperature is much rougher than an ordering temperature, and can have the wrong sign where couplings compete.", "A coupling's neighbours are the number of such pairs that an atom of its first site has, on average.", "With the same couplings, quantum spins S would have mean-field and Curie–Weiss temperatures (S + 1)/S times as large as these classical ones.", "With a U the couplings and magnons may still be too strong. Classical spins order too low, which can hide that in the temperature.", "The remaining notes are on the crystal's structure and ground state.", "In our tests on ten oxides and oxychlorides of divalent Cu, the gap in r²SCAN with a U missed measured ones by 0.4 eV on average, and was from 1.0 too narrow to 0.4 too wide.", "r²SCAN+U can choose the wrong magnetic order, or give one to a crystal that really has none."], "caution": "Some of these results are doubtful; see the notes after them.", "structure": {"cell": {"a": 4.787, "b": 5.613, "c": 6.75, "alpha": 74.46, "beta": 86.45, "gamma": 70.13}, "sites": [["Cu", "1a", 0, 0, 0], ["Cd", "2i", 0.2958, 0.2812, 0.3103], ["P", "2i", 0.3726, 0.3175, 0.7873], ["O", "2i", 0.2043, 0.6033, 0.6769], ["O", "2i", 0.2304, 0.2242, 0.9934], ["O", "2i", 0.309, 0.694, 0.1632], ["O", "2i", 0.3788, 0.1332, 0.6526]], "relaxed_in": "r²SCAN+U (U = 3 eV on Cu)", "starting_structure": "a measured one from the Crystallography Open Database"}, "values": {"neel_temperature_K": 2.8, "mean_field_temperature_K": 5.8, "curie_weiss_temperature_K": 2.9, "model_keeps_the_order": true, "magnon_bandwidth_meV": 5.3, "fastest_magnon_speed_km_per_s": 0.98, "slowest_magnon_speed_km_per_s": 0.15, "mean_spins_with_what_they_induce_μB": {"Cu": 1.0}, "chief_couplings": [{"pair": "Cu–Cu", "distance_Å": 4.79, "neighbours": 2, "spins": "parallel", "J_meV": 0.56}, {"pair": "Cu–Cu", "distance_Å": 5.61, "neighbours": 2, "spins": "opposed", "J_meV": -0.14}, {"pair": "Cu–Cu", "distance_Å": 6.01, "neighbours": 2, "spins": "opposed", "J_meV": -0.04}, {"pair": "Cu–Cu", "distance_Å": 6.75, "neighbours": 2, "spins": "opposed", "J_meV": 0.0}, {"pair": "Cu–Cu", "distance_Å": 7.53, "neighbours": 2, "spins": "parallel", "J_meV": 0.0}, {"pair": "Cu–Cu", "distance_Å": 8.03, "neighbours": 2, "spins": "opposed", "J_meV": 0.0}, {"pair": "Cu–Cu", "distance_Å": 8.09, "neighbours": 2, "spins": "parallel", "J_meV": 0.0}]}, "ground_state": {"method": "r²SCAN+U", "program": "dft", "energy_above_hull_meV_per_atom": 0, "magnetic_order": "antiferromagnetic", "kind_of_order_is_decided_in_this_method": false}, "notes_on_the_results": {"notes": ["All of one atom's couplings add up to: Cu +1.50 meV. In such a sum each counts as positive where it favours this order. In the model, parallel spins lie 0.37 meV per spin above this order, with the structure held.", "In the model this order is stable against every small turn, so no spiral, canting or other order lies lower.", "In one direction its order has next to no stiffness, since its layers or chains are hardly coupled or since couplings cancel, and a lone layer or chain of such spins never quite orders. So the Monte Carlo's figure is only an estimate: the temperature at which the order spreads across the finite sample that was simulated, or across one of its layers. Whether and where the real crystal orders would depend on its anisotropy and on quantum fluctuations, which are left out.", "The remaining notes are on the crystal's structure and ground state.", "The magnetic order is undecided, since the lowest states are too close to rank with confidence.", "The gap depends on the order: in r²SCAN+U and on the same k-points, another state, with a net moment of 1.0 μB per formula unit, has a gap that is 0.09 eV narrower."]}, "run_times": {"this_property": ["r²SCAN+U single point, 14 runs (26 atoms, spin-polarised): from 11 s (32 k-points) to 22 s (36 k-points) on 16 vCPUs (AMD EPYC), summing to 3.2 min.", "UppASD, classical Heisenberg Monte Carlo temperature scan with the model's ground state and spin waves (2 spins and 14 couplings per cell, supercells of some thousands of spins): 17 s on 16 vCPUs (Intel Xeon).", "Together these used 56 vCPU-minutes."]}}